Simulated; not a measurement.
{"formula": "C8H14N18", "space_group": "P2_1/c", "property": "Bader charges", "method": {"name": "r²SCAN+rVV10, with Bader's analysis of the density", "program": "our DFT code", "known_error": "In our tests on over 100 crystals, our DFT code's and VASP's mean charges of an element differed by 0.01 e in the median, and by about 0.3 e at most, in perchlorates, where our DFT code's match a calculation with all the electrons."}, "notes": ["Sites are numbered by element in the order of the structure's list, and are given only where an element's atoms differ by 0.05 e or more.", "A Bader charge is not an oxidation state: in a salt it's usually smaller, and in an alloy it also counts how the atoms share the space.", "Our own script averages the atoms' charges, and gives any maximum of the density on a bond between two like atoms of a non-metal or metalloid to those atoms.", "The remaining notes are on the crystal's structure and ground state.", "In a crystal of molecules, the gap in r²SCAN+rVV10 was typically 35 to 45% narrower than by G₀W₀ in our tests."], "values": {"mean_charges_e": {"C": 0.66, "H": 0.24, "N": -0.48}, "charges_of_unlike_sites_e": {"C1": 0.29, "C2": 1.46, "C3": 0.47, "C4": 0.41, "H1": 0.5, "H2": 0.11, "H3": 0.11, "H4": 0.1, "H5": 0.48, "H6": 0.18, "H7": 0.24, "N1": -0.05, "N2": -0.53, "N3": -0.83, "N4": -0.72, "N5": -0.46, "N6": -0.72, "N7": -0.7, "N8": -0.19, "N9": -0.15}, "mean_basin_volumes_Å3": {"C": 9.3, "H": 4.6, "N": 12.9}}, "structure": {"cell": {"a": 5.664, "b": 6.965, "c": 19.045, "beta": 98.02}, "sites": [["C", "4e", 0.0159, 0.0413, 0.4078], ["C", "4e", 0.2416, 0.6137, 0.4712], ["C", "4e", 0.3687, 0.1249, 0.3478], ["C", "4e", 0.4183, 0.1003, 0.2799], ["H", "4e", 0.0219, 0.5224, 0.6528], ["H", "4e", 0.0847, 0.0921, 0.5944], ["H", "4e", 0.1046, 0.6635, 0.0946], ["H", "4e", 0.1438, 0.0495, 0.456], ["H", "4e", 0.3148, 0.0162, 0.1513], ["H", "4e", 0.4303, 0.6352, 0.2461], ["H", "4e", 0.4681, 0.185, 0.3955], ["N", "4e", 0.0572, 0.5212, 0.7857], ["N", "4e", 0.0832, 0.552, 0.5152], ["N", "4e", 0.1504, 0.0497, 0.3483], ["N", "4e", 0.193, 0.5552, 0.677], ["N", "4e", 0.2225, 0.0123, 0.2453], ["N", "4e", 0.2488, 0.5691, 0.4029], ["N", "4e", 0.4201, 0.7325, 0.4963], ["N", "4e", 0.4372, 0.6628, 0.3864], ["N", "4e", 0.4599, 0.2387, 0.5575]], "relaxed_in": "r²SCAN+rVV10", "starting_structure": "a measured one from the Crystallography Open Database"}, "ground_state": {"method": "r²SCAN+rVV10", "program": "our DFT code", "energy_above_hull_meV_per_atom": 374, "magnetic_order": "none"}, "run_times": {"this_property": ["Our DFT code, r²SCAN+rVV10 single point with Bader charges (80 atoms, 60 k-points): 25 s on 16 vCPUs (AMD EPYC)."]}}